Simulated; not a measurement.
{"material": "amorphous SiO₂/largely crystalline HfO₂ with an oxide layer of 75% Dy and 25% Gd", "family": "dipole layers between amorphous silica and largely crystalline hafnia", "design": {"dopant": "Gd", "codopant": "Dy", "share": 75}, "added_cations_1e14_per_cm2": {"Dy": 5.44, "Gd": 1.81}, "method": "Learned potentials made this structure. NEP89 quenched the two films, and PET-MAD relaxed them, and then, with every mass set to 25 u, melted the middle of the stack at 5000 K, held it at 3200 K for 4.5 ps, cooled it to 1400 K in 9 ps and then to 100 K, and relaxed it. r²SCAN in VASP at 420 eV (PAW, Γ point, dipole correction) then relaxed it for up to 12 steps, towards 0.12 eV/Å. Atoms tagged 0 stayed where the potentials put them, and those tagged 2 moved as one body. A threshold shift is the vacuum step of a blank, which is the same stack with a layer of HfO₂, less this stack's. The learned potential is poor for open 4f shells, so it melted Y in place of Dy, and only the DFT relaxation tells the two apart. There Dy is trivalent, with its 4f electrons held in the core, so their levels are left out of the gap. The learned potential is poor for open 4f shells, so it melted Y in place of Gd, and only the DFT relaxation tells the two apart. There Gd is trivalent, with its 4f electrons held in the core, so their levels are left out of the gap. Our DFT code has no PAW file of Eu, Gd or Yb with 4f in the core, so VASP calculated these cells. The undoped ones are our DFT code's.", "check_against_measurements": "This method missed its check: for six elements, differences between mean shifts were 0.32 V off, where 0.25 was allowed and predicting no change gives 0.44. That supports a large change's direction, and not its size. The other quantities are unchecked. Measured with Dy alone, in other stacks: about −0.25 V from a 1 nm cap, of which an unknown share reached the interface (Van Elshocht et al., Journal of Vacuum Science and Technology B 27, 209, 2009). Measured with Gd alone, in other stacks: about −0.35 V from a cap of unknown dose, though +0.11 V without the gate's silicon overlayer (Caraveo-Frescas et al., Applied Physics Letters, 2012).", "limits": "There is no silicon channel, gate metal or fixed charge, and the layer was put at the interface by hand. The potentials have no explicit long-range electrostatics. PET-MAD's energies favour large dipoles more than r²SCAN's do, so it probably exaggerates differences between layers. The slab's free faces can set its gap. The melt's height is fixed by an assumed volume for each oxide, which the added thickness mostly repeats.", "note": "This is one small glass. Its step scatters from glass to glass by 0.6 to 1.2 V, depending on the layer, so only the mean of many is a prediction. A state's shares are of its weight inside VASP's PAW spheres, and another division would give other shares.", "caution": "Some of these results are doubtful; see the notes after them.", "zero_of_the_shifts": "The blank only adds HfO₂ to HfO₂, which should shift nothing, yet its vacuum step lies 0.26 ± 0.05 V from that of the stack with no layer, for an unknown cause. So the zero of these shifts is unsure by about that much, and those from the blank were mostly more negative than the measured ones.", "threshold_shift_of_all_cells_V": {"mean": -0.451, "standard_error": 0.075, "cells": 128, "mean_from_the_stack_with_no_layer": -0.186}, "r2SCAN": {"vacuum_step_hafnia_less_silica_eV": -1.537, "slab_gap_eV": 4.037, "highest_filled_state_shares": {"Si": 0.0, "O": 0.89, "Hf": 0.07, "Dy": 0.04, "Gd": 0.0}, "lowest_empty_state_shares": {"Si": 0.0, "O": 0.14, "Hf": 0.82, "Dy": 0.03, "Gd": 0.0}, "threshold_shift_V": 0.296, "largest_force_left_eV_per_angstrom": 0.087, "dopants": {"Dy": {"effective_coordination_number": 5.56, "oxygen_bond_angstrom": 2.264, "share_of_its_oxygens_on_Si": 0.25, "share_of_its_oxygens_on_Hf": 0.79}, "Gd": {"effective_coordination_number": 4.54, "oxygen_bond_angstrom": 2.229, "share_of_its_oxygens_on_Si": 0.4, "share_of_its_oxygens_on_Hf": 0.6}}, "Si_O_Si_bridges": 44, "oxygens_on_one_Si": 8, "O_O_bonds": 0}, "structure_from_the_learned_potentials": {"cell_angstrom": [10.5, 10.5, 29.0], "elements": "Si Si O O O O Si Si O Si Si Si O O Si O O O O O Si Si Si O Si Si O O Si Si O Si O O O O O Si Si O O O O O O O O O O O Si O Si O O O Si O O O Si O O O O O O O O Si Si O O O O O Hf Hf Hf O O O Hf O O O O O Hf O Hf O Hf O O O O Hf O O Hf O Hf Hf Hf O O Hf Hf O Hf O O O O O Hf O O O O O Hf Hf Hf O Hf O Hf O O O O O O Hf O O O O O Hf O Hf O Dy O Dy Dy O O O O O O O Gd O O O Dy Dy Gd Dy", "tags": "11101110100010000010101010011111000100001110011001001010010111100110010111211111121212222121212112221222111211222212111221212112221111222222112111111111111111111111", "positions_angstrom": [[4.5, 1.209, 13.516], [8.299, 0.948, 9.175], [1.811, 5.674, 9.47], [2.651, 1.291, 7.155], [4.552, 1.27, 15.164], [7.043, 8.858, 12.69], [5.527, 8.835, 13.296], [8.625, 1.405, 6.045], [4.818, 7.484, 12.672], [2.862, 2.906, 7.085], [1.826, 6.92, 8.438], [10.411, 3.842, 5.995], [3.475, 8.439, 10.721], [6.499, 3.457, 7.318], [7.624, 4.631, 7.362], [4.256, 3.054, 6.164], [7.015, 5.874, 6.539], [8.949, 10.359, 5.623], [8.923, 10.439, 16.053], [7.37, 8.236, 5.497], [0.398, 0.472, 11.154], [3.783, 0.12, 7.192], [3.012, 4.631, 9.844], [3.461, 9.398, 6.161], [7.832, 7.836, 11.646], [7.291, 8.768, 8.703], [8.755, 1.414, 7.688], [7.229, 4.251, 13.579], [8.335, 5.111, 12.625], [7.66, 3.882, 10.191], [0.294, 10.042, 12.471], [3.717, 7.045, 11.512], [2.096, 7.242, 5.292], [6.136, 8.044, 7.813], [7.091, 1.838, 5.559], [4.596, 4.466, 13.007], [9.135, 4.276, 6.908], [0.604, 6.722, 5.779], [6.324, 7.329, 6.349], [3.176, 3.6, 8.544], [0.72, 1.994, 11.709], [1.758, 0.07, 10.324], [7.743, 2.318, 9.82], [7.843, 4.937, 8.926], [9.776, 2.42, 5.413], [7.289, 8.04, 10.131], [1.526, 8.371, 9.069], [1.421, 3.504, 6.578], [3.222, 7.095, 7.615], [8.786, 4.269, 11.309], [3.409, 7.758, 6.137], [8.639, 8.682, 7.744], [5.9, 3.694, 12.621], [4.869, 7.239, 5.628], [4.73, 10.205, 12.937], [10.0, 7.893, 5.514], [8.78, 8.806, 6.095], [3.073, 1.733, 12.943], [7.026, 10.352, 8.951], [6.281, 3.96, 11.064], [2.045, 2.8, 12.23], [2.452, 6.666, 12.462], [2.726, 3.54, 10.976], [5.224, 0.85, 6.968], [3.758, 9.966, 8.653], [9.619, 5.422, 13.511], [4.059, 5.786, 10.486], [0.204, 5.249, 5.159], [0.657, 6.54, 7.396], [2.645, 9.381, 9.695], [5.748, 2.313, 6.446], [9.561, 0.468, 10.142], [4.131, 2.751, 17.869], [6.728, 2.376, 20.152], [7.89, 2.446, 23.836], [5.744, 2.113, 12.959], [7.277, 4.889, 15.925], [7.384, 4.276, 19.605], [5.637, 7.618, 19.354], [3.713, 0.139, 17.741], [6.574, 4.321, 17.806], [2.64, 5.951, 23.83], [9.453, 7.534, 19.655], [10.332, 2.449, 23.779], [9.158, 9.665, 19.804], [7.892, 5.945, 23.831], [2.634, 9.45, 23.833], [10.286, 7.702, 21.822], [9.037, 7.698, 23.409], [10.031, 8.223, 14.736], [6.45, 9.446, 22.308], [1.116, 2.416, 20.132], [9.038, 0.695, 23.411], [0.97, 6.187, 20.162], [7.563, 4.193, 22.019], [9.03, 1.742, 18.963], [6.136, 9.564, 20.19], [3.784, 0.698, 23.409], [5.036, 0.696, 21.824], [7.565, 0.694, 22.023], [3.947, 4.616, 17.375], [5.036, 7.696, 21.822], [3.784, 7.699, 23.406], [3.786, 4.198, 23.41], [0.213, 0.593, 19.602], [6.872, 0.379, 17.818], [7.738, 7.712, 18.718], [1.2, 5.951, 22.303], [3.813, 9.176, 16.36], [6.512, 5.903, 20.227], [6.45, 5.945, 22.308], [7.564, 7.698, 22.021], [5.036, 4.197, 21.826], [10.287, 0.698, 21.823], [1.504, 9.668, 20.166], [10.333, 5.95, 23.776], [2.394, 7.045, 18.824], [0.258, 3.283, 17.53], [2.301, 10.147, 15.411], [2.314, 7.702, 22.015], [2.315, 0.701, 22.017], [7.838, 6.866, 15.946], [6.449, 2.444, 22.309], [9.407, 1.705, 16.87], [1.198, 9.451, 22.304], [7.788, 2.78, 16.108], [7.529, 0.507, 19.65], [10.328, 9.451, 23.778], [1.201, 2.45, 22.306], [2.639, 2.45, 23.835], [5.431, 8.426, 17.534], [1.124, 6.16, 15.116], [9.162, 5.145, 19.392], [2.728, 7.673, 16.957], [5.075, 9.446, 23.776], [9.037, 4.195, 23.406], [5.081, 2.446, 23.783], [5.083, 5.95, 23.782], [7.885, 9.447, 23.842], [2.315, 4.2, 22.019], [2.091, 5.058, 18.246], [0.539, 4.206, 19.253], [10.287, 4.196, 21.82], [10.036, 6.847, 16.143], [5.158, 5.11, 15.783], [2.379, 1.636, 16.579], [4.281, 6.13, 18.739], [3.262, 5.384, 14.255], [0.465, 4.032, 15.124], [9.41, 7.864, 11.637], [9.314, 4.97, 16.214], [7.406, 6.354, 12.182], [0.681, 0.641, 17.718], [0.082, 7.494, 18.025], [5.464, 8.806, 14.949], [2.673, 3.896, 15.877], [5.844, 1.942, 16.809], [1.692, 3.94, 13.307], [3.708, 8.373, 19.629], [0.288, 1.856, 15.318], [0.231, 10.263, 14.615], [3.704, 10.422, 19.928], [0.373, 7.2, 12.964], [7.291, 8.87, 16.527]]}, "structure_after_r2SCAN": {"cell_angstrom": [10.5, 10.5, 29.0], "elements": "Si Si O O O O Si Si O Si Si Si O O Si O O O O O Si Si Si O Si Si O O Si Si O Si O O O O O Si Si O O O O O O O O O O O Si O Si O O O Si O O O Si O O O O O O O O Si Si O O O O O Hf Hf Hf O O O Hf O O O O O Hf O Hf O Hf O O O O Hf O O Hf O Hf Hf Hf O O Hf Hf O Hf O O O O O Hf O O O O O Hf Hf Hf O Hf O Hf O O O O O O Hf O O O O O Hf O Hf O Dy O Dy Dy O O O O O O O Gd O O O Dy Dy Gd Dy", "tags": "11101110100010000010101010011111000100001110011001001010010111100110010111211111121212222121212112221222111211222212111221212112221111222222112111111111111111111111", "positions_angstrom": [[4.429, 1.188, 13.378], [8.297, 0.934, 9.166], [1.792, 5.684, 9.477], [2.651, 1.291, 7.155], [4.43, 1.236, 15.018], [7.06, 8.888, 12.634], [5.516, 8.853, 13.171], [8.625, 1.405, 6.045], [4.867, 7.486, 12.558], [2.862, 2.906, 7.085], [1.826, 6.92, 8.438], [10.411, 3.842, 5.995], [3.454, 8.386, 10.667], [6.499, 3.457, 7.318], [7.624, 4.631, 7.362], [4.256, 3.054, 6.164], [7.015, 5.874, 6.539], [8.949, 10.359, 5.623], [8.809, 10.382, 15.901], [7.37, 8.236, 5.497], [0.372, 0.395, 11.105], [3.783, 0.12, 7.192], [2.982, 4.617, 9.83], [3.461, 9.398, 6.161], [7.796, 7.817, 11.596], [7.291, 8.768, 8.703], [8.755, 1.414, 7.688], [7.136, 4.248, 13.519], [8.267, 5.127, 12.603], [7.66, 3.874, 10.173], [0.277, 9.905, 12.381], [3.738, 7.004, 11.465], [2.096, 7.242, 5.292], [6.136, 8.044, 7.813], [7.091, 1.838, 5.559], [4.512, 4.45, 12.901], [9.135, 4.276, 6.908], [0.604, 6.722, 5.779], [6.324, 7.329, 6.349], [3.176, 3.6, 8.544], [0.624, 1.917, 11.683], [1.762, 0.058, 10.304], [7.784, 2.31, 9.827], [7.843, 4.937, 8.926], [9.776, 2.42, 5.413], [7.212, 8.026, 10.11], [1.51, 8.379, 9.04], [1.421, 3.504, 6.578], [3.222, 7.095, 7.615], [8.756, 4.274, 11.313], [3.409, 7.758, 6.137], [8.639, 8.682, 7.744], [5.824, 3.686, 12.536], [4.869, 7.239, 5.628], [4.702, 10.201, 12.776], [10.0, 7.893, 5.514], [8.78, 8.806, 6.095], [3.0, 1.695, 12.816], [7.026, 10.352, 8.951], [6.254, 3.954, 10.995], [1.942, 2.757, 12.161], [2.49, 6.634, 12.437], [2.607, 3.516, 10.916], [5.224, 0.85, 6.968], [3.758, 9.966, 8.653], [9.536, 5.463, 13.498], [4.061, 5.738, 10.443], [0.204, 5.249, 5.159], [0.657, 6.54, 7.396], [2.643, 9.369, 9.675], [5.748, 2.313, 6.446], [9.548, 0.391, 10.098], [3.965, 2.668, 17.779], [6.607, 2.27, 19.913], [7.73, 2.347, 23.575], [5.678, 2.105, 12.858], [7.149, 4.814, 15.769], [7.268, 4.181, 19.407], [5.502, 7.527, 19.134], [3.644, 0.078, 17.534], [6.434, 4.198, 17.636], [2.481, 5.852, 23.568], [9.327, 7.448, 19.424], [10.172, 2.35, 23.517], [9.032, 9.565, 19.562], [7.732, 5.846, 23.57], [2.474, 9.351, 23.572], [10.126, 7.603, 21.561], [8.877, 7.599, 23.147], [9.9, 8.183, 14.609], [6.29, 9.347, 22.047], [0.963, 2.315, 19.905], [8.878, 0.596, 23.149], [0.814, 6.116, 19.936], [7.403, 4.094, 21.758], [8.896, 1.619, 18.734], [6.017, 9.454, 19.962], [3.624, 0.598, 23.148], [4.876, 0.597, 21.563], [7.405, 0.595, 21.761], [3.816, 4.522, 17.266], [4.877, 7.596, 21.56], [3.624, 7.6, 23.144], [3.627, 4.099, 23.149], [0.072, 0.5, 19.355], [6.734, 0.246, 17.629], [7.618, 7.606, 18.491], [1.041, 5.852, 22.041], [3.731, 9.099, 16.19], [6.39, 5.809, 19.99], [6.29, 5.846, 22.046], [7.404, 7.598, 21.759], [4.876, 4.097, 21.564], [10.128, 0.598, 21.562], [1.345, 9.559, 19.924], [10.173, 5.851, 23.514], [2.258, 6.987, 18.607], [0.141, 3.2, 17.354], [2.228, 10.063, 15.247], [2.154, 7.602, 21.753], [2.156, 0.601, 21.756], [7.679, 6.771, 15.722], [6.29, 2.344, 22.048], [9.275, 1.647, 16.661], [1.038, 9.352, 22.042], [7.676, 2.706, 15.928], [7.405, 0.393, 19.432], [10.168, 9.352, 23.517], [1.041, 2.35, 22.044], [2.479, 2.351, 23.573], [5.32, 8.313, 17.33], [1.018, 6.104, 15.039], [9.034, 5.039, 19.162], [2.654, 7.581, 16.752], [4.915, 9.347, 23.515], [8.878, 4.096, 23.145], [4.921, 2.347, 23.521], [4.923, 5.851, 23.52], [7.726, 9.347, 23.58], [2.155, 4.1, 21.758], [1.961, 4.995, 18.074], [0.415, 4.132, 19.051], [10.127, 4.096, 21.559], [9.877, 6.758, 15.949], [5.014, 5.001, 15.669], [2.287, 1.561, 16.406], [4.141, 6.056, 18.586], [3.161, 5.3, 14.198], [0.359, 3.973, 15.044], [9.369, 7.782, 11.496], [9.161, 4.892, 16.109], [7.336, 6.36, 12.161], [0.582, 0.56, 17.496], [-0.048, 7.414, 17.807], [5.406, 8.832, 14.815], [2.553, 3.802, 15.771], [5.724, 1.882, 16.688], [1.589, 3.898, 13.232], [3.578, 8.314, 19.378], [0.168, 1.795, 15.146], [0.157, 10.196, 14.517], [3.553, 10.351, 19.693], [0.368, 7.222, 12.849], [7.195, 8.785, 16.342]]}, "notes_on_the_results": {"known_limit": "Where our DFT code holds a lanthanide's 4f shell in the core, it uses pslibrary's PAW files with an added f projector. That projector was set by agreement with VASP, so a repeat in VASP isn't wholly independent. "}, "run_times": ["melt and quench of 2 cells with the learned potential PET-MAD, 64 runs (164 atoms): 3,601 to 6,739 s each on 4 vCPUs (AMD EPYC).", "r²SCAN relaxation in VASP, 128 runs (164 atoms): 1,107 to 6,938 s each on 16 vCPUs (AMD EPYC, Intel Xeon).", "HSE06 single point in VASP, 4 runs (164 atoms): 1,391 to 2,169 s each on 16 vCPUs (AMD EPYC, Intel Xeon)."]}